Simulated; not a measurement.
{"formula": "Ca4MgIn3", "space_group": "R-3m", "property": "orbital make-up of the electronic states", "method": {"name": "r²SCAN, with Löwdin's projections of the states", "program": "our DFT code", "known_error": "In our tests on 61 crystals, our DFT code and VASP agreed within 0.05 eV on a centre and 1 point on a share nine times in ten, but another choice of orbitals often changes a share by 10 to 60% of itself, and typically moves a centre by 0.1 eV, or by 0.3 for an early metal's d and 0.7 for a metal's p."}, "notes": ["Our DFT code projects the states on free atoms' orbitals, made orthogonal by Löwdin's method, and our own script averages over energy, so counts and shares are approximate.", "A shell's centre is the mean energy of the middle 80% of its filled states, over all its element's atoms, and its marks are the means around their 10% and 90% points. Its count includes its share of the bonds, so a formally empty shell has one too.", "Energies are from the Fermi level, and states are counted down to −17 eV. A shell may have gaps between its marks, so its centre is a mean and needn't be a level. Weight in a distant band can pull a mark far out, and the centre too.", "Densities of states are of both spins, and are converged to about 5%, except beside narrow peaks and in dips. Those at the Fermi level are averaged over about 0.1 eV, so beside a steep edge they take in its tail.", "The rest of the states lies in shells that aren't named, such as most elements' outer s, or in no orbital, as between the atoms. Most metals' empty p shells aren't projected on, so their neighbours' counts and shares take in part of that weight.", "The empty d shell of Ca is projected on for the shares, and not for the counts.", "The d shell of Ca is wide enough to take in part of the neighbours' states, so its weight at the Fermi level can be too high.", "These states are calculated without spin–orbit coupling, which would split In 5p."], "structure": {"cell": {"a": 5.454, "c": 26.734}, "sites": [["Ca", "6c", 0, 0, 0.1273], ["Ca", "6c", 0, 0, 0.3776], ["Mg", "3a", 0, 0, 0], ["In", "3b", 0, 0, 0.5], ["In", "6c", 0, 0, 0.2544]], "relaxed_in": "r²SCAN", "starting_structure": "a calculated one from the Alexandria database"}, "values": {"filled_shells": {"In 5s": {"electrons_per_atom": 1.6, "centre_eV": -5.22, "lower_mark_eV": -6.5, "upper_mark_eV": -2.4}, "In 5p": {"electrons_per_atom": 3.1, "centre_eV": -1.41, "lower_mark_eV": -3.6, "upper_mark_eV": -0.3}}, "states_at_the_fermi_level_per_eV_per_atom": 0.44, "mean_states_per_eV_per_atom_in_ranges_from_the_fermi_level": {"−1.5 to 0 eV": 0.65, "−0.3 to 0 eV": 0.49, "0 to 0.3 eV": 0.39, "0 to 1.5 eV": 0.47}, "shares_at_the_fermi_level_percent": {"In 5p": 45, "Ca 3d": 40, "In 5s": 2, "the rest": 12}, "states_at_the_fermi_level_per_eV_per_atom_of_its_element": {"Ca 3d": 0.35, "In 5s": 0.028, "In 5p": 0.52}}, "ground_state": {"method": "r²SCAN", "program": "our DFT code", "energy_above_hull_meV_per_atom": 3, "magnetic_order": "none"}, "notes_on_the_results": {"notes": ["Within 1.5 eV of the Fermi level the density of states, per eV and atom and averaged over about 0.1 eV, is highest (1.04) at −1.20 eV. It stays above half of that from −1.53 to −0.98 eV, which reaches beyond those 1.5 eV. Within 1.5 eV of the Fermi level it is lowest (0.38) at +0.20 eV."]}, "run_times": {"this_property": ["Our DFT code, r²SCAN single point with density of states, 2 runs (8 atoms, 8×8×8 k-mesh, 14×14×14 k-mesh for the density of states): 23 to 24 s each on 16 vCPUs (AMD EPYC).", "Of these, the runs added for the analysis of the shells (methods run: r²SCAN) used 6.1 vCPU-minutes.", "Of these, the runs added for the analysis of the Fermi level (methods run: r²SCAN) used 6.4 vCPU-minutes.", "A calculation may also rest on runs that weren't added for it."]}}